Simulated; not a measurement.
{"formula": "Mn2WGa", "space_group": "Fm-3m", "property": "magnetocrystalline anisotropy and orbital moments", "method": {"name": "r²SCAN with spin–orbit coupling, by second variation with a local stand-in for r²SCAN's exchange–correlation kernel in the spins' response", "program": "dft", "known_error": "We haven't tested its orbital moments against measurements."}, "notes": ["Orbital moments are means over a site's atoms, within atomic spheres, in second variation, and positive where parallel to the atom's spin.", "The finest k-mesh has 729 points, with 44 empty bands and a smearing of 0.1 eV.", "The remaining notes are on the crystal's structure and ground state.", "The magnetic orders were compared without spin–orbit coupling, which is strong on W, and can change which is lowest.", "r²SCAN can give a metal moments that are too large, or that the real one lacks, and can choose the wrong order.", "r²SCAN's large moments on Mn made several metals' volumes over 5% too large in our tests."], "values": {"anisotropy_constant_MJ_per_m3": null, "spin_magnetisation_T": 1.09, "orbital_moments_μB": {"spins along a": {"Mn": 0.017, "W": -0.033, "Ga": 0.002}}}, "structure": {"cell": {"a": 6.098}, "sites": [["Mn", "8c", 0.25, 0.25, 0.25], ["W", "4a", 0, 0, 0], ["Ga", "4b", 0.5, 0.5, 0.5]], "relaxed_in": "r²SCAN", "starting_structure": "a calculated one from the Open Quantum Materials Database"}, "ground_state": {"method": "r²SCAN", "program": "dft", "energy_above_hull_meV_per_atom": 154, "magnetic_order": "ferrimagnetic"}, "notes_on_the_results": {"notes": ["Spin–orbit coupling is added to the collinear state by second variation. In r²SCAN the spin moments within atomic spheres are Mn 3.26, W −0.92, Ga −0.04 μB.", "The crystal and its order are cubic, so to second order in the coupling no direction is favoured. The fourth-order constant that is left isn't calculated. In a metal it is usually some hundredths of a MJ/m³, but can be much more where an atom has a large orbital moment."]}, "run_times": {"this_property": ["r²SCAN single point with force-theorem magnetic anisotropy (4 atoms, 9×9×9 k-mesh, spin-polarised): 14 s on 4 vCPUs (AMD EPYC)."]}}